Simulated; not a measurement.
{"series": "Permittivity and gap: a (hkl) superlattice of rutile TiO₂ and ZrO₂, with 3 and 1 planes of cations in turn, stress-free", "what_changes": "the layers' plane", "about": "These values are gathered from the members' own records, and the series may have further members that aren't given here. A pair of members is compared in the methods that have both. The methods disagree on it if two put it in opposite orders, each by more than any stated margin, and it's otherwise too close to tell if one is within that margin. Signs are counted likewise. A percentage is null where the mean size is within the margin. Agreement between methods doesn't show that they're right.", "quantities": [{"quantity": "1000 over the static permittivity normal to the layers", "methods_and_checks": ["DFT in VASP at 0 K, in small ordered cells, from structures that the learned potential PET-MAD proposed. Each functional has its own relaxations. A ferroelectric cell's permittivity is that of one frozen domain. So a dopant or strain that makes it more polar can lower it here, and yet raise it at room temperature, by bringing the Curie point nearer. No such permittivity has a check against measurements. Of the checks against measurements that bear on such cells, r²SCAN+rVV10 passed 1 and missed 2, as the members' records say. None was of a superlattice. Undoped rutile TiO₂ is much too soft here. Its permittivity in r²SCAN+rVV10 is about 270 along a and 440 along c, against a measured 90 and 167 at room temperature, and 115 and 251 at 4 K (Samara and Peercy). So it probably turns polar too readily with strain or dopants. In PBEsol even the stress-free crystal distorts, by its vibration at (½, ½, ¼), which the real one doesn't."], "members": [{"r²SCAN+rVV10": 3.8, "PBEsol": 3.3, "LDA": 5.2}, {"note": "By formal charges, its ions' shifts give a polarisation in µC/cm² of 18.8 in r²SCAN+rVV10, 23.6 in PBEsol and 15.4 in the LDA. Its own record lists a doubt.", "r²SCAN+rVV10": 13.2, "PBEsol": 14.0, "LDA": 13.0}, {"note": "Its own record lists a doubt.", "r²SCAN+rVV10": 7.6, "PBEsol": 4.0, "LDA": 7.7}, {"note": "By formal charges, its ions' shifts give a polarisation in µC/cm² of 7.7 in r²SCAN+rVV10, 8.3 in PBEsol and 5.8 in the LDA. Its own record lists a doubt.", "r²SCAN+rVV10": 9.3, "PBEsol": 8.5, "LDA": 8.1}]}, {"quantity": "1000 over the mean static permittivity", "methods_and_checks": ["DFT in VASP at 0 K, in small ordered cells, from structures that the learned potential PET-MAD proposed. Each functional has its own relaxations. A ferroelectric cell's permittivity is that of one frozen domain. So a dopant or strain that makes it more polar can lower it here, and yet raise it at room temperature, by bringing the Curie point nearer. No such permittivity has a check against measurements. Of the checks against measurements that bear on such cells, r²SCAN+rVV10 passed 1 and missed 2, as the members' records say. None was of a superlattice. Undoped rutile TiO₂ is much too soft here. Its permittivity in r²SCAN+rVV10 is about 270 along a and 440 along c, against a measured 90 and 167 at room temperature, and 115 and 251 at 4 K (Samara and Peercy). So it probably turns polar too readily with strain or dopants. In PBEsol even the stress-free crystal distorts, by its vibration at (½, ½, ¼), which the real one doesn't."], "members": [{"r²SCAN+rVV10": 7.5, "PBEsol": 6.7, "LDA": 9.4}, {"note": "By formal charges, its ions' shifts give a polarisation in µC/cm² of 18.8 in r²SCAN+rVV10, 23.6 in PBEsol and 15.4 in the LDA. Its own record lists a doubt.", "r²SCAN+rVV10": 11.6, "PBEsol": 14.0, "LDA": 9.7}, {"note": "Its own record lists a doubt.", "r²SCAN+rVV10": 4.5, "PBEsol": 1.4, "LDA": 6.1}, {"note": "By formal charges, its ions' shifts give a polarisation in µC/cm² of 7.7 in r²SCAN+rVV10, 8.3 in PBEsol and 5.8 in the LDA. Its own record lists a doubt.", "r²SCAN+rVV10": 9.6, "PBEsol": 9.8, "LDA": 6.4}]}, {"quantity": "the permittivity between fields of ±1 MV/cm normal to the layers", "methods_and_checks": ["DFT in VASP at 0 K, in small ordered cells, from structures that the learned potential PET-MAD proposed. Each functional has its own relaxations. Of the checks against measurements that bear on such cells, r²SCAN+rVV10 passed none and missed 1, as the members' records say. None was of a superlattice."], "members": [{"r²SCAN+rVV10": 197.0, "PBEsol": 212.0, "LDA": 172.0}, {"note": "Its own record lists a doubt.", "r²SCAN+rVV10": 75.9, "PBEsol": 71.3, "LDA": 77.7}, {"note": "Its own record lists a doubt.", "r²SCAN+rVV10": 126.0, "PBEsol": 154.0, "LDA": 127.0}, {"note": "Its own record lists a doubt.", "r²SCAN+rVV10": 100.0, "PBEsol": 111.0, "LDA": 113.0}]}, {"quantity": "the gap, in eV", "methods_and_checks": ["DFT in VASP at 0 K, in small ordered cells, from structures that the learned potential PET-MAD proposed. Each functional has its own relaxations, but for the hybrids and any G₀W₀, which are on the r²SCAN+rVV10 structures. Of the checks against measurements that bear on such cells, HSE06 passed 1 and missed none, as the members' records say. None was of a superlattice."], "members": [{"r²SCAN+rVV10": 2.49, "PBEsol": 2.12, "LDA": 2.06, "HSE06": 3.69, "dielectric-dependent hybrid": 3.48}, {"note": "Its own record lists a doubt.", "r²SCAN+rVV10": 2.51, "PBEsol": 2.18, "LDA": 2.09, "HSE06": 3.69, "dielectric-dependent hybrid": 3.46}, {"note": "Its own record lists a doubt.", "r²SCAN+rVV10": 2.4, "PBEsol": 2.05, "LDA": 2.02, "HSE06": 3.6, "dielectric-dependent hybrid": 3.34}, {"note": "Its own record lists a doubt.", "r²SCAN+rVV10": 2.5, "PBEsol": 2.16, "LDA": 2.01, "HSE06": 3.73, "dielectric-dependent hybrid": 3.56}]}]}